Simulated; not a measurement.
{"formula": "K2AuTlO", "space_group": "P2_1/m", "property": "spin–orbit splittings at the band edges", "method": {"name": "r²SCAN with spin–orbit coupling", "program": "dft", "known_error": "In our tests on 11 semiconductors with no atom heavier than tellurium, r²SCAN's split-off energies were typically 5% under the measured ones (in Carrier and Wei, arXiv:cond-mat/0403409), while its gaps are usually too narrow, and its spin splittings have had only one test against measurement (Sakano et al., arXiv:1205.3005)."}, "notes": ["The bands, and so the gap, were made self-consistent with spin–orbit coupling, with no atom moved.", "The crystal has an inversion, which with time reversal keeps every level twofold, so no band's spins are split.", "Coordinates of k are in the reciprocal axes of the conventional cell.", "The remaining notes are on the crystal's structure and ground state.", "Without spin–orbit coupling, a narrow gap in r²SCAN+rVV10 of a compound of Sb, Te, Hg or Tl can be too wide as well as too narrow."], "caution": "Some of these results are doubtful; see the notes after them.", "structure": {"cell": {"a": 8.119, "b": 4.126, "c": 8.432, "beta": 102.51}, "sites": [["K", "2e", 0.1311, 0.25, 0.4208], ["K", "2e", 0.2145, 0.25, 0.8648], ["Au", "2e", 0.6785, 0.25, 0.813], ["Tl", "2e", 0.5439, 0.25, 0.3619], ["O", "2e", 0.8073, 0.25, 0.3486]], "relaxed_in": "r²SCAN+rVV10", "starting_structure": "a calculated one from the Alexandria database"}, "values": {"r²SCAN_gap_without_the_coupling_eV": 0.34, "r²SCAN_gap_with_the_coupling_eV": 0.3, "valence_top_at": "near k = (0.22, 0.06, −0.33)", "conduction_bottom_at": "near k = (0, 0.43, 0)", "valence_spin_splitting_meV": 0, "valence_spin_splitting_coefficient_α_eV_Å": 0, "conduction_spin_splitting_meV": 0, "conduction_spin_splitting_coefficient_α_eV_Å": 0}, "ground_state": {"method": "r²SCAN+rVV10", "program": "dft", "energy_above_hull_meV_per_atom": 112, "magnetic_order": "none"}, "notes_on_the_results": {"notes": ["In so narrow a gap the coupling may have inverted the bands, which this calculation doesn't check.", "Without the coupling, neither edge is a threefold level that lies clear of the other bands, so no split-off energy is given."]}, "run_times": {"this_property": ["r²SCAN single point, 2 runs (10 atoms): 12 s (36 k-points) and 23 s (150 k-points) on 4 vCPUs (Intel Xeon).", "r²SCAN single point with band energies (10 atoms, 80 k-points, bands at 163 k-points): 20 s on 16 vCPUs (Intel Xeon).", "r²SCAN single point with band energies (10 atoms, 80 k-points, bands at 29 k-points): 27 s on 4 vCPUs (Intel Xeon).", "r²SCAN+SOC single point with band energies (10 atoms, 60 k-points, with a search for the band edges over many further k-points): 23 s on 16 vCPUs (Intel Xeon).", "Together these used 16 vCPU-minutes."]}}